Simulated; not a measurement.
{"formula": "CsBa2Cr2F11", "space_group": "I4/mmm", "property": "effective masses", "method": {"name": "r²SCAN+U without spin–orbit coupling or phonons, as the bare bands' conductivity masses, averaged over each edge's carriers at 300 K", "program": "The DFT code and BoltzTraP2 26.3.1"}, "notes": ["A carrier's mass is the harmonic mean over directions.", "The distance to the next band is the least at one k-point, among the states within 0.1 eV of the edge.", "The moments are held in their order, which a real crystal may have lost at 300 K. Another order, even of nearly the same energy, can halve or double a heavy mass.", "Values are capped at 50 mₑ. A heavier mass is only rough, and the interpolation's noise can make it far too light.", "These masses can depend strongly on the U, and with the same U two codes differed by a quarter in one of our tests. Real carriers in such a crystal may hop as small polarons, which are left out.", "Coordinates of k are in the reciprocal axes of the conventional cell.", "The remaining notes are on the crystal's structure and ground state.", "In our tests on five chlorides and bromides, the gap in r²SCAN with a U was up to 1.5 eV too narrow. We have tested no fluoride, whose gap may be several eV too narrow.", "r²SCAN+U can choose the wrong magnetic order, or give one to a crystal that really has none."], "caution": "Some of these results are doubtful; see the notes after them.", "structure": {"cell": {"a": 6.022, "c": 15.205}, "sites": [["Cs", "2a", 0, 0, 0], ["Ba", "4d", 0, 0.5, 0.25], ["Cr", "4e", 0, 0, 0.3736], ["F", "2b", 0, 0, 0.5], ["F", "4e", 0, 0, 0.2486], ["F", "16m", 0.2238, 0.2238, 0.3654]], "relaxed_in": "r²SCAN+U (U = 1 eV on Cr)", "starting_structure": "a measured one from the Crystallography Open Database"}, "values": {"electron_mass_mₑ": 5.4, "electron_masses_by_direction_mₑ": {"in the ab plane": 8.8, "along c": 3.1}, "electron_density_of_states_mass_mₑ": 4.4, "effective_density_of_conduction_states_at_300_K_per_cm3": 2.3e+20, "conduction_bottom_at": "zone-boundary point k = (0, 0, 1)", "distance_to_the_next_conduction_band_of_its_spin_eV": 0.21, "hole_mass_mₑ": "over 50", "hole_masses_by_direction_mₑ": {"in the ab plane": "over 50", "along c": "over 50"}, "hole_density_of_states_mass_mₑ": 28, "effective_density_of_valence_states_at_300_K_per_cm3": 3.7e+21, "valence_top_at": "zone-boundary point k = (0.5, 0.5, 0.5)", "distance_to_the_next_valence_band_of_its_spin_eV": 0.0}, "ground_state": {"method": "r²SCAN+U", "program": "dft", "energy_above_hull_meV_per_atom": 0, "magnetic_order": "antiferromagnetic"}, "notes_on_the_results": {"notes": ["Holes, whose edge lies at the zone-boundary point k = (0.5, 0.5, 0.5): 60 mₑ in the ab plane and 550 along c, with a harmonic mean of 86. Their density-of-states mass, with all bands and valleys, is 28.0 mₑ. At the edge's own wavevector, the next band of its spin lies 0.08 eV lower. Among the states within 0.1 eV of the edge, that vertical distance falls to zero."], "on_the_method": {"known_error": "We have no test on magnets or on bands as narrow as its electrons' and holes', whose masses depend strongly on the functional and the U, and whose real carriers often hop as small polarons."}}, "run_times": {"this_property": ["r²SCAN+U single point with band energies, 4 runs (16 atoms, 147 k-points, spin-polarised): from 19 s (bands at 27 k-points) to 92 s (bands at 320 k-points) on 16 vCPUs (AMD EPYC), summing to 3.5 min.", "BoltzTraP2, band interpolation and Boltzmann transport (16 atoms, 10 bands, 66 irreducible k-points): 8 s on 4 vCPUs (AMD EPYC).", "Together these used 57 vCPU-minutes."]}}